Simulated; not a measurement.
{"formula": "AgMgAsO4", "space_group": "I-4", "property": "point defect", "of": {"defect": "Sr on Ag's site"}, "method": {"name": "r²SCAN supercell at one k-point, searched from several starting structures in PBEsol, corrected for its size, and set against HSE06's band edges", "program": "VASP 6.6.1, with our DFT code for the band edges and the permittivity, and pydefect 0.10.1 for the correction"}, "notes": ["Charges from +1 to −1 were calculated, in a supercell of 56 atoms whose images lie 10.5 Å apart. There, at one mean-value k-point, away from Γ, VASP relaxed nine defect structures with PBEsol, and then, with r²SCAN, the best at each charge that the defect held. A relaxation stops, often at its first step in the second functional, once it is predicted to gain under 4 meV more in the first or 8 meV in the second, and that gain is counted. One that runs out of steps may have up to 50 meV left. The size correction (after Kumagai and Oba) uses a static permittivity of 5.5 to 7.8 by axis.", "The remaining notes are on the crystal's structure and ground state.", "r²SCAN puts Cu's and Ag's filled d levels too high, so such a compound's gap is typically 0.8 to 1.5 eV too narrow, and can close."], "caution": "Some of these results are doubtful; see the notes after them.", "values": {"host_band_gap_eV": 3.52, "stable_charges": [1, 0], "further_charges_may_be_stable": true, "transition_levels": [{"charges": "+1/0", "above_valence_band_eV": null, "below_conduction_band_eV": null}], "formation_energy_with_fermi_level_at_valence_band_top_eV": {"+1": -0.57, "0": null}, "formation_energy_with_fermi_level_in_mid_gap_eV": 1.19, "growth_for_these_energies": {"chemical_potentials_from_elements_at_0_K_eV": {"Sr": -7.16, "Ag": 0.0}, "in_equilibrium_with": ["the phases into which the crystal would decompose, in its place", "elemental Ag", "solid AgMg₄(AsO₄)₃ (structure by analogy)", "solid Ag₃AsO₄ (structure by analogy)", "solid MgAs₂O₆ (structure by analogy)", "solid SrAs₂O₆ from the Materials Project"]}}, "structure": {"cell": {"a": 5.25, "c": 7.857}, "sites": [["Ag", "2a", 0, 0, 0], ["Mg", "2b", 0, 0, 0.5], ["As", "2c", 0, 0.5, 0.25], ["O", "8g", 0.1494, 0.2806, 0.3713]], "relaxed_in": "r²SCAN", "starting_structure": "a calculated one from the Alexandria database"}, "ground_state": {"method": "r²SCAN", "program": "our DFT code", "energy_above_hull_meV_per_atom": 55, "magnetic_order": "none"}, "notes_on_the_results": {"notes": ["Aligned by the mean electrostatic potential, HSE06's valence-band top lies 0.94 eV below r²SCAN's, and its conduction-band bottom 0.45 eV above r²SCAN's, whose gap is 2.12 eV with the supercell's settings. Unless it is said below, a deep level stays put while those edges move, so its depth changes by that edge's shift.", "The level (+1/0) isn't settled: at a charge of 0, the search for a trapped electron found only one that has at most a quarter of its orbital on any one atom, and whose depth this method can't give. Such a carrier can still be a small polaron that one atom shares with its neighbours. By r²SCAN or r²SCAN+rVV10, with the self-interaction taken out, most that we examined had over two thirds of their orbital on seven atoms. It isn't known whether the defect can turn negative.", "At a charge of +1, it has 4 O at 2.48 Å, where Ag had 4 O at 2.40 Å.", "By these energies the crystal can't form from O₂ at 1000 K and 1 bar (−1.10 eV for O), so, of the growths that its competing phases allow, the one that needs the least of that gas is taken, whether or not it is the best. These energies put the crystal 55 meV per atom above its competing phases of other formulas, so it is taken as level with them, which narrows the chemical potentials' range or fixes them.", "At a charge of −1 the extra electrons spread widely from each of the search's usual starting structures that settled in PBEsol, whose conduction band lies too low. So three distorted starting structures were relaxed again at a k-point where that band lies 0.73 eV higher. None gave a settled structure with those electrons localised in the gap. A DX centre isn't ruled out.", "These further numbers aren't settled. At a charge of 0 the search for a trapped electron found one that is bound by 0.41 eV, but only 24% of it lies on its leading atom. The distortion that traps the electron costs 1.98 eV, so that its light would peak at 1.13 eV.", "These numbers aren't settled, and are only for information. With the Fermi level at the valence-band top, the formation energy came out at 2.80 eV or less at a charge of 0. A bound isn't a run's energy, but that of the next charge with a weakly bound carrier added.", "With the Fermi level less than 0.57 eV above the valence-band top its energy is below zero, so it would form until it had pushed the Fermi level back. No growth is in equilibrium with so unstable a crystal. Its own atoms' chemical potentials are on average 0.06 eV higher than those that are used, and one element's may be many times that, which would shift the formation energies, but not the levels.", "Only the nearest neighbours are listed, so longer bonds may be left out. HSE06 often makes so wide a gap too narrow, by a few tenths of an eV or, in the widest, by over 2 eV, so levels may lie further from one edge or both than is given, and one just inside the true gap may be missed. The edges' error also passes into the formation energies of charged states, and of those with a shallow or localised carrier."], "on_the_method": {"known_error": "Twenty donors' levels were 0.15 eV from measured ones on average, but the seven deeper than 0.1 eV were 0.4 off and the worst 1.4; formation energies were 0.5 eV off for Schottky and Frenkel pairs, nearly all in halides, and a like calculation of neutral oxygen vacancies was 0.8 eV off."}}, "run_times": {"this_property": ["Our DFT code, r²SCAN single point (7 atoms, 72 k-points): 6 s on 4 vCPUs (AMD EPYC).", "Our DFT code, HSE06 single point with band energies (7 atoms, 5×5×5 k-mesh, bands at 1 k-point): 24 s on 16 vCPUs (AMD EPYC).", "Our DFT code, r²SCAN single point with band energies (7 atoms, 6×6×6 k-mesh, bands at 4 k-points): 8 s on 4 vCPUs (AMD EPYC).", "Our DFT code, r²SCAN DFPT Γ-point phonons, permittivity and Born charges with their ground state (7 atoms, 5×5×5 k-mesh, further k-points of its own for the field's response): 15 s on 16 vCPUs (AMD EPYC).", "pydefect, finite-size charge corrections, 11 runs: 2 s each on 4 vCPUs (AMD EPYC), summing to 22 s.", "Its runs, timed or not, include those on the perfect crystal, and any on an element, but not those behind its hull of competing phases."]}}